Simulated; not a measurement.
{"step": "Me-amd* → CH3CNCH3* + CH3N*", "abbreviations": {"Me-amd": "N,N'-dimethylacetamidinate, C4H9N2"}, "face": "η₂-CuAl(001)", "about": "Part of a network of reactions for the thermal atomic layer deposition of CuAl on itself. The slab was cut from the crystal at rev-vdW-DF2's lattice (a = 12.064, b = 4.085, c = 6.914 Å), and is 11.3 Å thick, with its lowest 70% of atoms held and Al and Cu outermost. That cell is monoclinic, with β = 124.9°. In rev-vdW-DF2 it had the lowest surface energy of 43 endings of 6 low-index faces that aren't polar, each in its smallest cell, at chemical potentials midway between those of the film's equilibria with its two neighbouring solids. In rev-vdW-DF2's tests of this slab with Cl, CO and an adatom, a finer k-mesh than the energies' moved an energy of adsorption by up to 0.02 eV (1.6%), a wider cell (where the site was the same) by 0.01 eV (1.1%), and more held layers by 0.05 eV (3.6%), where the percentages are of those energies' mean size. The film is taken to be this form of the crystal, though it may grow in another, or be amorphous.", "method": "Plane-wave PAW DFT in our DFT code. rev-vdW-DF2 made the structures and vibrations, from starts that learned potentials proposed, and r²SCAN+rVV10, optB88-vdW and RPBE are single points on those structures. optB88-vdW is close kin to rev-vdW-DF2, so their agreement shows little, and RPBE has no dispersion, so it binds large fragments too weakly. A star marks what is adsorbed. Each fragment is alone in its cell on a clean face, where a film that grows is crowded and rough. Energies are electronic, with no zero-point energy unless they say so. The slab is Al60Cu55, with its lowest 80 atoms held, in a cell of 1.23 nm² by 27.5 Å, with a dipole correction. Its k-mesh is 2×2 shifted for structures and 3×3 shifted for energies, which are extrapolated from a Gaussian smearing of 0.2 eV. Each energy had a search for lower electronic states. rev-vdW-DF2's also tested for a magnet, and the other methods have spin only where it found one. Wavenumbers are with the slab held still, so by the reduced mass the stretch of a bond to one of its atoms is too low, by up to about half where that atom is much the lighter. Reactants and products are each at their lowest found, and apart, from runs that aren't among those timed here. Atoms count as bonded within 1.22 times the sum of their covalent radii plus 0.1 Å, and hollows of different stacking aren't told apart.", "search": "The learned potential PET-MAD began 18 scans and 40 guesses with the bonds half made, and refined the lowest, which it also tried at 24 other places. Another learned potential climbed from 32 copies of the lowest tops. DFT tried 2 of the lowest paths, and a lower one may exist. Moves between sites and conformers are taken to be faster than the step. One calculator jumped between all these structures, which is the likely cause of any warning on its trajectory's energy.", "known_errors": ["Against 15 barriers of small molecules on Ru, Rh, Ir and NiAl, derived from measurements (three are those of functionals that match molecular beams, one of them RPBE), the mean absolute error was 0.41 eV (46% of the mean size) in rev-vdW-DF2, 0.50 (55%) in r²SCAN+rVV10, 0.35 (39%) in optB88-vdW and 0.16 (18%) in RPBE. On average rev-vdW-DF2 put the 7 from the gas 0.56 eV (77%) too low, the 5 splittings on the surface 0.29 eV (31%) too low and the 3 recombinations 0.28 eV (22%) too high. In rev-vdW-DF2, 29 differences between them of over 0.2 eV (0.87 on average) were 58% off, and 86% had the right sign. So rev-vdW-DF2 missed our pass mark (0.2 eV and 25%, with differences under 50% off and 85% right in sign). RPBE met it. Trends between faces are barely tested. No measured case had a halogen, a precursor or a large ligand, or was on Mo or a silicide.", "A random 162 steps were searched again on PET-MAD alone, about three times as hard and from another seed. In rev-vdW-DF2 its top was over 0.1 eV lower (about 14% of a typical barrier) in 24, and that much higher in 11. Only 10 of the lower ones were converged saddles that lead to the products, and those were at most 0.5 eV lower.", "As a test of the program alone, VASP made r²SCAN+rVV10 single points on the same structures for 1099 steps of smaller fragments without spin. Its barriers differed from our DFT code's by a mean 0.004 eV (0.6% of their mean size), and by at most 0.03."], "outcome": "The top is a saddle that was converged on DFT's forces, with a negative curvature along its mode. DFT relaxations from its two sides gave the structures before and after it. Those could stop at 0.05 eV/Å, so either may be a shelf and no true minimum.", "top_above_the_reactants_eV": {"rev-vdW-DF2": 1.28, "r²SCAN+rVV10": 1.46, "optB88-vdW": 1.21, "RPBE": 1.55, "range": "0.34 eV, 25% of their mean size (0.25 eV without RPBE)"}, "reaction_energy_eV": {"rev-vdW-DF2": 0.45, "r²SCAN+rVV10": 0.7, "optB88-vdW": 0.3, "RPBE": 0.44, "range": "0.40 eV, 85% of their mean size (0.40 eV without RPBE)", "signs": "agree"}, "rates": {"about": "By transition-state theory, at kT/h over the highest in free energy of the top and the two sides, with no tunnelling, diffusion or count of equivalent paths. Where two fragments meet, a constant is per site, and is to be multiplied by both coverages. The adsorbate's atoms vibrate harmonically on a rigid slab, with imaginary modes and those under 50 cm⁻¹ raised to that, which understates the entropy of what is loosely bound.", "°C": [200, 300, 400], "forward": {"rev-vdW-DF2_zero_point_change_to_the_top_eV": -0.12, "rev-vdW-DF2_prefactor_over_the_top_at_300_°C_per_s": "2.5e+12", "log10_rate_constant_per_s": {"rev-vdW-DF2": [0.0, 2.2, 3.8], "r²SCAN+rVV10": [-1.9, 0.6, 2.4], "optB88-vdW": [0.7, 2.8, 4.3], "RPBE": [-2.9, -0.2, 1.8], "range": [3.6, 3.0, 2.5], "range_without_RPBE": [2.6, 2.2, 1.9]}}, "backward": {"rev-vdW-DF2_zero_point_change_to_the_top_eV": 0.01, "rev-vdW-DF2_prefactor_over_the_top_at_300_°C_per_s": "6.5e+11", "log10_rate_constant_per_s": {"rev-vdW-DF2": [2.9, 4.5, 5.6], "r²SCAN+rVV10": [3.6, 5.1, 6.1], "optB88-vdW": [2.0, 3.7, 4.9], "RPBE": [-0.1, 2.0, 3.4], "range": [3.7, 3.1, 2.7], "range_without_RPBE": [1.6, 1.4, 1.2]}}}, "in_rev-vdW-DF2": {"apart": {"Me-amd*": "N to 1 Al (×2)", "CH3CNCH3*": "C to 1 Al; N to 1 Al", "CH3N*": "N to 2 Al"}, "along_the_path": {"before": {"eV_against_the_top_on_the_structures_mesh": -0.24, "parting_N5–C6_Å": 1.54, "bonded": "N to 2 Al; C to 1 Cu; N to 1 Al"}, "top": {"eV_against_the_top_on_the_structures_mesh": 0.0, "parting_N5–C6_Å": 2.02, "bonded": "N to 2 Al; C to 1 Al and 1 Cu; N to 1 Al"}, "after": {"eV_against_the_top_on_the_structures_mesh": -0.26, "parting_N5–C6_Å": 2.91, "bonded": "N to 2 Al; C to 1 Al and 1 Cu; N to 1 Al"}}, "at_the_top": {"bonds_to_the_slab_Å": {"N5–Al(s)": [1.92, 1.98], "C6–Cu(s)": [2.09], "C6–Al(s)": [2.52], "N11–Al(s)": [1.85]}, "own_bonds_Å": {"C1–N5": 1.47, "C6–C7": 1.51, "C6–N11": 1.36, "N11–C12": 1.45}, "bader_charge_e": -1.98, "bader_charges_e": {"C1": 0.31, "N5": -1.54, "C6": 0.32, "C7": 0.03, "N11": -1.41, "C12": 0.34}, "work_function_eV": {"clean": 4.09, "with_it": 3.76}, "d_band_centre_of_the_bonded_atoms_when_clean_eV": -3.45, "largest_move_of_a_slab_atom_Å": 0.72, "wavenumbers_cm-1": "264i 88 111 120 145 165 185 223 245 250 284 306 346 393 457 507 652 874 972 998 1038 1060 1075 1086 1107 1162 1286 1339 1382 1398 1416 1420 1432 1434 1442 1448 2823 2883 2915 2921 2949 2957 2974 2992 3000", "structure_Å": "C1 0.00 0.00 2.59; H2 -0.24 1.04 2.29; H3 0.83 0.06 3.32; H4 -0.88 -0.38 3.13; N5 0.34 -0.82 1.42; C6 0.61 -2.79 1.78; C7 -0.20 -2.97 3.04; H8 -0.18 -4.04 3.30; H9 0.20 -2.41 3.91; H10 -1.25 -2.68 2.90; N11 1.96 -2.96 1.83; C12 2.77 -2.54 2.96; H13 2.45 -2.99 3.91; H14 3.82 -2.84 2.78; H15 2.76 -1.43 3.07; Al(s) 1.74 -0.10 0.22; Al(s) -1.02 -1.31 0.16; Cu(s) -0.17 -3.66 0.05; Al(s) 2.36 -3.51 0.11"}}, "run_times": ["a search for a fragment's poses with the learned potential PET-MAD (130 atoms): 1,125 s on 16 vCPUs (AMD EPYC).", "a search for a step's saddles with the learned potential PET-MAD (130 atoms): 2,247 s on 16 vCPUs (AMD EPYC).", "rev-vdW-DF2 search for a saddle and its ends in our DFT code, with the learned potential PET-MAD choosing the steps (130 atoms): 1,322 s on 16 vCPUs (Intel Xeon).", "rev-vdW-DF2 relaxation of a slab in our DFT code (115 atoms): 109 s on 16 vCPUs (Intel Xeon).", "rev-vdW-DF2 single point on a slab in our DFT code, with a search for lower electronic states, 3 runs (115 to 130 atoms): 61 to 696 s each on 16 vCPUs (AMD EPYC, Intel Xeon).", "r²SCAN+rVV10 single point on a slab in our DFT code, with a search for lower electronic states, 2 runs (115 to 130 atoms): 171 to 239 s each on 16 vCPUs (AMD EPYC).", "optB88-vdW single point on a slab in our DFT code, with a search for lower electronic states, 2 runs (115 to 130 atoms): 256 to 266 s each on 16 vCPUs (Intel Xeon).", "RPBE single point on a slab in our DFT code, with a search for lower electronic states, 2 runs (115 to 130 atoms): 43 to 57 s each on 16 vCPUs (AMD EPYC).", "searches for saddles and their ends with a learned potential, and not DFT (130 atoms): 34 s on one shared H100.", "rev-vdW-DF2 force constants of an adsorbate by finite differences in our DFT code, 3 runs (130 atoms): 656 to 1,373 s each on 16 vCPUs (AMD EPYC, Intel Xeon)."]}